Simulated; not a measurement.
{"formula": "Y4CoRu", "space_group": "C2/c", "property": "orbital make-up of the electronic states", "method": {"name": "r²SCAN, with Löwdin's projections of the states", "program": "our DFT code", "known_error": "In our tests on 61 crystals, our DFT code and VASP agreed within 0.05 eV on a centre and 1 point on a share nine times in ten, but another choice of orbitals often changes a share by 10 to 60% of itself, and typically moves a centre by 0.1 eV, or by 0.3 for an early metal's d and 0.7 for a metal's p."}, "notes": ["Our DFT code projects the states on free atoms' orbitals, made orthogonal by Löwdin's method, and our own script averages over energy, so counts and shares are approximate.", "A shell's centre is the mean energy of the middle 80% of its filled states, over all its element's atoms, and its marks are the means around their 10% and 90% points. Its count includes its share of the bonds, so a formally empty shell has one too.", "Energies are from the Fermi level, and states are counted down to −12 eV, or −17 for Y 4d. A shell may have gaps between its marks, so its centre is a mean and needn't be a level. Weight in a distant band can pull a mark far out, and the centre too.", "Densities of states are of both spins, and are converged to about 5%, except beside narrow peaks and in dips. Those at the Fermi level are averaged over about 0.1 eV, so beside a steep edge they take in its tail.", "The rest of the states lies in shells that aren't named, such as most elements' outer s, or in no orbital, as between the atoms. Most metals' empty p shells aren't projected on, so their neighbours' counts and shares take in part of that weight.", "The d shell of Y is wide enough to take in part of the neighbours' states, so its weight in the filled states and at the Fermi level can be too high.", "The remaining notes are on the crystal's structure and ground state.", "r²SCAN puts the magnetic metals Cr, Fe and Co too low in energy beside many of their compounds, so one that has been made can seem unstable, most of all where that element is among its competing phases.", "r²SCAN can give a metal moments that are too large, or that the real one lacks, and can choose the wrong order."], "caution": "The crystal's structure or ground state is in some doubt; see the notes after the results.", "structure": {"cell": {"a": 8.916, "b": 12.958, "c": 6.284, "beta": 125.38}, "sites": [["Y", "8f", 0.1322, 0.1779, 0.0995], ["Y", "8f", 0.1983, 0.4389, 0.2639], ["Co", "4e", 0, 0.0013, 0.25], ["Ru", "4e", 0, 0.6353, 0.25]], "relaxed_in": "r²SCAN", "starting_structure": "a calculated one from the Alexandria database"}, "values": {"filled_shells": {"Y 4d": {"electrons_per_atom": 2.0, "centre_eV": -1.69, "lower_mark_eV": -2.9, "upper_mark_eV": -0.3}, "Co 3d": {"electrons_per_atom": 7.9, "centre_eV": -1.66, "lower_mark_eV": -2.5, "upper_mark_eV": -0.8}, "Ru 4d": {"electrons_per_atom": 7.6, "centre_eV": -1.91, "lower_mark_eV": -2.6, "upper_mark_eV": -1.1}}, "states_at_the_fermi_level_per_eV_per_atom": 0.72, "mean_states_per_eV_per_atom_in_ranges_from_the_fermi_level": {"−1.5 to 0 eV": 1.02, "−0.3 to 0 eV": 0.68, "0 to 0.3 eV": 0.7, "0 to 1.5 eV": 1.03}, "shares_at_the_fermi_level_percent": {"Y 4d": 64, "Co 3d": 8, "Ru 4d": 8, "the rest": 20}, "states_at_the_fermi_level_per_eV_per_atom_of_its_element": {"Y 4d": 0.69, "Co 3d": 0.36, "Ru 4d": 0.33}}, "ground_state": {"method": "r²SCAN", "program": "our DFT code", "energy_above_hull_meV_per_atom": 72, "magnetic_order": "ferrimagnetic", "kind_of_order_is_decided_in_this_method": false}, "notes_on_the_results": {"notes": ["Within 1.5 eV of the Fermi level the density of states, per eV and atom and averaged over about 0.1 eV, is highest (1.82) at the lower end of that range. Within 1.5 eV of the Fermi level it is lowest (0.62) at −0.25 eV.", "The remaining notes are on the crystal's structure and ground state.", "The magnetic order is undecided, since the lowest states are too close to rank with confidence."]}, "run_times": {"this_property": ["Our DFT code, r²SCAN single point with density of states (12 atoms, 7×7×7 k-mesh, 12×12×12 k-mesh for the density of states, spin-polarised): 3.3 min on 16 vCPUs (AMD EPYC)."]}}